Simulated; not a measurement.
{"conductor": "RuAl (CsCl type)", "boundary": "Σ3 (112)[1-10] symmetric tilt boundary", "disorientation_deg": 60.0, "guest": "Sn in place of Ru", "series": ["The resistance that guests add to the Σ3 (112)[1-10] symmetric tilt boundary of RuAl (CsCl type)", "The resistance that Sn adds to conductors' grain boundaries"], "method": "Landauer transmission at zero bias between two semi-infinite perfect crystals, from plane-wave PAW DFT in our DFT code, in r²SCAN, PBEsol and LAK (the meta-GGA of Lebeda, Aschebrock and Kümmel), all on one structure. The junction's potential comes from a slab of 78 atoms, with about 15 Å or more of each crystal, k-points that span 38 Å or more, a Gaussian smearing of 0.1 eV and no search for lower electronic states. Each crystal's potential comes from a bulk run of its own. The plane waves fade out smoothly around 450 eV in r²SCAN, 360 eV in PBEsol and 570 eV in LAK. The conductance per area, G, is averaged over the electrons' energies at 300 K, with the atoms at rest, and is summed over 900 inequivalent k-points in r²SCAN, which the program refined. With G₁ and G₂ the perfect crystals' ballistic conductances, the specific resistance is 1/G − (1/G₁ + 1/G₂)/2, a formula that takes the arriving electrons' directions to be randomised. 1 fΩ m² is 10⁻¹⁵ Ω m². Those sizes and methods are of the cell with 4.59 guests per nm². The clean boundary has the same cutoffs, in its own repeat.", "structure_found_by": "The clean boundary is flat, ordered and at 0 K. 1,492 trials on interatomic potentials, ranked by the learned potential PET-MAD, proposed its forms, at the crystal's own composition. r²SCAN relaxed the best in a periodic bicrystal, whose boundaries are about 14 Å apart, and this is the lowest that ended soundly, or the simplest that ties with it. It was then set between two perfect crystals at r²SCAN's lattice, which were held at the offset of that bicrystal's grains, and r²SCAN relaxed the 18 Å between them again, in a slab with about 7 Å or more of each. At 1.15 guests per nm², a learned potential proposed the guest's sites, r²SCAN relaxed 4 of them, and the lowest sound one was taken. Each denser cell starts from that site in a smaller repeat, with no new search, so it needn't be the lowest form at its coverage, and whether it would form wasn't calculated. Every cell was relaxed as a bicrystal with guests at one of its two boundaries, whose grains could part and slide, and then between perfect crystals as the clean one was. The guests are an ordered array, and not a random one. The dilute guest had no moment over 0.1 μB, so no cell has spin.", "tests": "On 15 ordered grain boundaries in 11 conductors, 25 Å of each crystal in the slab changed the resistance by at most 0.5%. Relaxing a region about 10 Å thicker around each of those boundaries changed its resistance by at most 2%. As a second code, SIESTA with TBtrans repeated 200 of our smaller ordered boundaries in PBEsol, on the same structures and by the same formula. Of those, 95 had a guest, and 183 were drawn at random. It gave no result on 2 more. Our DFT code's whole resistance differed from SIESTA's by a median 1.3%, and by at most 20%. In seven null tests, in which the guest was the host's own atom in a shaken supercell, the resistance came within 1.5% of the clean boundary's, and our margin for a real change is twice that. Without the refined run, what the guests add in the main method moved by a median 0.2% of the clean boundary's resistance, and by at most 3%, in 51 cells of 19 cases. A null test at copper's coherent twin was then 3.6% off, so without that run the margin is 7% at a boundary that reflects under a tenth.", "lab_check": "We found no usable measurement of what a known amount of an impurity adds to a boundary's resistance. On elemental metals' clean boundaries this method missed its lab check, as in earlier studies, since real polycrystals resisted up to several times as much.", "the_dilute_site": {"about": "In r²SCAN, PBEsol and RPBE, on r²SCAN's structures, scaled to each method's lattice, at a fixed length and at 0 K. A negative energy favours the boundary over the guest's lowest such site in the bulk. That form was also relaxed in a larger cell, of 432 sites, and these energies count from there. In 20 tests, twice the area moved such an energy by about 0.04 eV on average (3 to 6% of the mean size), and by 0.2 eV at most. The lab check above isn't of these energies.", "sort": "in place of Ru", "distance_from_the_boundary's_plane_A": 1.28}, "by_coverage": [{"guests_per_nm2": 1.15, "guests'_spacing_along_their_rows_and_between_those_A": [9.9, 8.8], "doubts": ["Some of these results are doubtful; see the notes after them."], "results": {"r²SCAN": {"specific_resistance_fOhm_m2": 0.888, "conductance_per_fOhm_m2": 0.6162, "perfect_crystal's_ballistic_conductance_per_fOhm_m2": 1.36, "percent_of_channels_reflected": 54.7, "program's_estimate_of_the_k_sum's_error_in_the_conductance_percent": 0.9}, "PBEsol": {"specific_resistance_fOhm_m2": 0.855, "conductance_per_fOhm_m2": 0.6296, "perfect_crystal's_ballistic_conductance_per_fOhm_m2": 1.36, "percent_of_channels_reflected": 53.9, "program's_estimate_of_the_k_sum's_error_in_the_conductance_percent": 0.8}, "LAK": {"specific_resistance_fOhm_m2": 0.928, "conductance_per_fOhm_m2": 0.602, "perfect_crystal's_ballistic_conductance_per_fOhm_m2": 1.36, "percent_of_channels_reflected": 55.9, "program's_estimate_of_the_k_sum's_error_in_the_conductance_percent": 0.8}}, "clean_boundary's_specific_resistance_fOhm_m2": {"r²SCAN": 0.655, "PBEsol": 0.622, "LAK": 0.697}, "added_resistance_fOhm_m2": {"r²SCAN": 0.233, "PBEsol": 0.233, "LAK": 0.231}, "added_as_percent_of_the_clean": {"r²SCAN": 36, "PBEsol": 38, "LAK": 33}, "agreement": "All 3 methods with a value have it raise the resistance, by 33% to 38%.", "in_r²SCAN": {"guest's_neighbours_within_1.25_times_its_shortest_bonds_A": {"Ru": [2.61, 2.85, 2.85, 2.85, 2.89, 2.89], "Al": [2.71, 2.78, 2.8, 2.8, 2.81, 2.86, 2.86]}, "widening_over_the_clean_boundary_A": 0.05, "grains'_slide_from_the_start_A": 0.11, "largest_change_in_a_distance_under_3.5_A_from_the_start_A": 0.04, "guest's_Bader_charge_e": -0.29}, "notes_on_the_results": {"doubts": ["In r²SCAN and PBEsol and LAK this cell or the clean one lacks the second, refined self-consistent run, so their difference is less sure."]}}, {"guests_per_nm2": 2.29, "guests'_spacing_along_their_rows_and_between_those_A": [6.7, 6.5], "doubts": ["Some of these results are doubtful; see the notes after them."], "results": {"r²SCAN": {"specific_resistance_fOhm_m2": 1.24, "conductance_per_fOhm_m2": 0.5065, "perfect_crystal's_ballistic_conductance_per_fOhm_m2": 1.37, "percent_of_channels_reflected": 63.0, "program's_estimate_of_the_k_sum's_error_in_the_conductance_percent": 0.7}, "PBEsol": {"specific_resistance_fOhm_m2": 1.21, "conductance_per_fOhm_m2": 0.5145, "perfect_crystal's_ballistic_conductance_per_fOhm_m2": 1.37, "percent_of_channels_reflected": 62.4, "program's_estimate_of_the_k_sum's_error_in_the_conductance_percent": 0.8}, "LAK": {"specific_resistance_fOhm_m2": 1.28, "conductance_per_fOhm_m2": 0.4973, "perfect_crystal's_ballistic_conductance_per_fOhm_m2": 1.36, "percent_of_channels_reflected": 63.6, "program's_estimate_of_the_k_sum's_error_in_the_conductance_percent": 0.6}}, "clean_boundary's_specific_resistance_fOhm_m2": {"r²SCAN": 0.655, "PBEsol": 0.622, "LAK": 0.697}, "added_resistance_fOhm_m2": {"r²SCAN": 0.588, "PBEsol": 0.59, "LAK": 0.581}, "added_as_percent_of_the_clean": {"r²SCAN": 90, "PBEsol": 95, "LAK": 83}, "agreement": "All 3 methods with a value have it raise the resistance, by 83% to 95%.", "in_r²SCAN": {"guest's_neighbours_within_1.25_times_its_shortest_bonds_A": {"Ru": [2.62, 2.82, 2.82, 2.9, 2.9, 2.9], "Al": [2.72, 2.78, 2.79, 2.79, 2.82, 2.86, 2.86]}, "widening_over_the_clean_boundary_A": 0.09, "grains'_slide_from_the_start_A": 0.28, "largest_change_in_a_distance_under_3.5_A_from_the_start_A": 0.26, "guest's_Bader_charge_e": -0.3}, "notes_on_the_results": {"doubts": ["In r²SCAN and PBEsol and LAK this cell or the clean one lacks the second, refined self-consistent run, so their difference is less sure."]}}, {"guests_per_nm2": 4.59, "guests'_spacing_along_their_rows_and_between_those_A": [4.2, 5.2], "doubts": ["Some of these results are doubtful; see the notes after them."], "results": {"r²SCAN": {"specific_resistance_fOhm_m2": 1.83, "conductance_per_fOhm_m2": 0.3902, "perfect_crystal's_ballistic_conductance_per_fOhm_m2": 1.37, "percent_of_channels_reflected": 71.4, "program's_estimate_of_the_k_sum's_error_in_the_conductance_percent": 0.7}, "PBEsol": {"specific_resistance_fOhm_m2": 1.83, "conductance_per_fOhm_m2": 0.3903, "perfect_crystal's_ballistic_conductance_per_fOhm_m2": 1.37, "percent_of_channels_reflected": 71.4, "program's_estimate_of_the_k_sum's_error_in_the_conductance_percent": 0.8}, "LAK": {"specific_resistance_fOhm_m2": 1.84, "conductance_per_fOhm_m2": 0.3881, "perfect_crystal's_ballistic_conductance_per_fOhm_m2": 1.36, "percent_of_channels_reflected": 71.5, "program's_estimate_of_the_k_sum's_error_in_the_conductance_percent": 0.7}}, "clean_boundary's_specific_resistance_fOhm_m2": {"r²SCAN": 0.655, "PBEsol": 0.622, "LAK": 0.697}, "added_resistance_fOhm_m2": {"r²SCAN": 1.18, "PBEsol": 1.21, "LAK": 1.15}, "added_as_percent_of_the_clean": {"r²SCAN": 179, "PBEsol": 194, "LAK": 165}, "agreement": "All 3 methods with a value have it raise the resistance, by 165% to 194%.", "in_r²SCAN": {"guest's_neighbours_within_1.25_times_its_shortest_bonds_A": {"Al": [2.58, 2.59, 2.83, 2.87, 2.87, 2.94, 2.94], "Ru": [2.63, 2.71, 2.71, 2.81, 2.81]}, "widening_over_the_clean_boundary_A": 0.24, "grains'_slide_from_the_start_A": 0.71, "largest_change_in_a_distance_under_3.5_A_from_the_start_A": 0.42, "guest's_Bader_charge_e": -0.32}, "notes_on_the_results": {"doubts": ["From its start at the searched site the grains slid by 0.7 Å, and neighbours' distances changed by up to 0.4 Å. So the boundary has changed its form, and the added resistance includes that.", "In r²SCAN and PBEsol and LAK this cell or the clean one lacks the second, refined self-consistent run, so their difference is less sure."]}}], "the_boundary": {"about": "In r²SCAN, for the clean boundary in the periodic bicrystal. A bond joins unlike atoms within 3.23 Å. An atom is disturbed if its neighbours lie, as a root mean square, over a tenth of the shortest bond from their places in either grain.", "lattice_constants_A": [2.983, 2.983, 2.983], "energy_J_m2": 0.633, "excess_volume_A3_per_A2": 0.14, "repeat's_area_A2": 21.8, "the_boundary's_plane_is": "a mirror", "disturbed_atoms_per_nm2": 27.5, "net_bonds_missing_per_nm2": 9.2, "shortest_distances_A": {"bicrystal": {"Al–Al": 2.72, "Al–Ru": 2.53, "Ru–Ru": 2.51}, "bulk": {"Al–Al": 2.98, "Al–Ru": 2.58, "Ru–Ru": 2.98}}}, "structure_at_4.59_guests_per_nm2": {"guest's_place_among_the_atoms_between_counted_from_0": 13, "repeat_in_the_plane_A": [[4.2186, 0.0, 0.0], [0.0, 5.1668, 0.0]], "lower_crystal": {"fills_the_heights_below_A": 4.319, "vectors_A": [[4.2186, 0.0, 0.0], [0.0, 5.1668, 0.0], [-2.1093, 1.7223, 1.2178]], "atoms_A": [["Ru", 3.165, 3.474, 3.71], ["Al", 3.165, 4.335, 6.146]]}, "atoms_between_A": [["Al", 1.055, 2.599, 4.924], ["Ru", 1.055, 0.021, 4.926], ["Al", 3.165, 4.335, 6.159], ["Ru", 3.165, 1.744, 6.146], ["Ru", 1.055, 3.46, 7.349], ["Al", 1.055, 0.884, 7.368], ["Al", 3.165, 2.641, 8.574], ["Ru", 3.165, 0.041, 8.639], ["Al", 1.055, 4.333, 9.679], ["Ru", 1.055, 1.808, 9.859], ["Al", 3.165, 1.012, 10.884], ["Ru", 3.165, 3.532, 11.308], ["Al", 1.055, 2.414, 12.303], ["Sn", 1.055, 5.002, 12.431], ["Ru", 3.164, 1.137, 13.522], ["Al", 3.165, 3.635, 13.95], ["Ru", 1.055, 4.557, 15.021], ["Al", 1.055, 1.945, 15.099], ["Ru", 3.165, 2.779, 16.229], ["Al", 3.165, 0.214, 16.259], ["Al", 1.055, 3.628, 17.476], ["Ru", 1.055, 1.045, 17.482], ["Al", 3.165, 1.905, 18.685], ["Ru", 3.165, 4.486, 18.693], ["Ru", 1.055, 2.761, 19.913], ["Al", 1.055, 0.178, 19.908], ["Al", 3.165, 3.63, 21.125], ["Ru", 3.165, 1.045, 21.127], ["Al", 1.055, 1.905, 22.347], ["Ru", 1.055, 4.489, 22.345]], "upper_crystal": {"fills_the_heights_above_A": 22.954, "vectors_A": [[-4.2186, 0.0, 0.0], [0.0, -5.1668, 0.0], [2.1093, -1.7223, 1.2178]], "atoms_A": [["Ru", 3.165, 4.49, 18.692], ["Al", 3.165, 3.629, 21.128]]}}, "run_times": ["r²SCAN relaxation between two leads, in our DFT code (54 atoms): 11 s on one H200.", "r²SCAN relaxation of a bicrystal and its third vector, in our DFT code, 2 runs (88 to 176 atoms): 104 to 204 s each on 32 vCPUs (AMD EPYC, Intel Xeon).", "r²SCAN relaxation of a bicrystal and its third vector, in our DFT code, 2 runs (88 to 176 atoms): 8 to 10 s each on one H200.", "r²SCAN relaxation between two leads, in our DFT code, 3 runs (54 to 216 atoms): 119 to 194 s each on 32 vCPUs (AMD EPYC, Intel Xeon).", "r²SCAN transmission in our DFT code (312 atoms): 131 s on one H100.", "PBEsol transmission in our DFT code (312 atoms): 176 s on one H100.", "LAK transmission in our DFT code (312 atoms): 191 s on one H100.", "r²SCAN transmission in our DFT code, 3 runs (78 to 156 atoms): 172 to 1,358 s each on 32 vCPUs (AMD EPYC, AMD EPYC 9755).", "PBEsol transmission in our DFT code, 3 runs (78 to 156 atoms): 388 to 906 s each on 32 vCPUs (Intel Xeon).", "LAK transmission in our DFT code, 3 runs (78 to 156 atoms): 343 to 1,477 s each on 32 vCPUs (AMD EPYC 9755, Intel Xeon).", "r²SCAN relaxation of a bicrystal and its third vector, in our DFT code, 2 runs (44 atoms): 29 to 128 s each on 16 vCPUs (AMD EPYC, Intel Xeon)."]}